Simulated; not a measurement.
{"formula": "Sr8As5I", "space_group": "I-4", "property": "band gap", "method": {"name": "HSE06, without phonons or spin–orbit coupling, but for the values that name the coupling", "program": "dft", "known_error": "In our tests on 150 semiconductors to which it gave 1 to 4 eV, HSE06 missed the measured gap by 0.3 eV on average, and was up to about 1 eV too narrow in ionic ones."}, "notes": ["The change that spin–orbit coupling makes to the gap is from HSE06 made self-consistent with it.", "In our tests on 16 gaps under 4 eV, HSE06 with the coupling was 0.2 eV narrower than measured on average, and it can be 1 eV narrower in an ionic crystal."], "structure": {"cell": {"a": 9.55, "c": 9.457}, "sites": [["Sr", "8g", 0.0681, 0.3085, 0.931], ["Sr", "8g", 0.0768, 0.1634, 0.309], ["As", "2a", 0, 0, 0], ["As", "8g", 0.1339, 0.2472, 0.6202], ["I", "2c", 0, 0.5, 0.25]], "relaxed_in": "r²SCAN+rVV10", "starting_structure": "a calculated one, made by putting other elements into a structure from the Materials Project or the Crystallography Open Database and relaxing it with the learned potential PET-OMat"}, "values": {"band_gap_eV": 2.13, "gap_type": "direct", "valence_top_at": "Γ", "conduction_bottom_at": "Γ", "least_direct_gap_eV": 2.13, "band_gap_with_spin_orbit_eV": 2.04, "least_direct_gap_with_spin_orbit_eV": 2.04}, "ground_state": {"method": "r²SCAN+rVV10", "program": "dft", "energy_above_hull_meV_per_atom": 0, "band_gap_eV": 1.91, "band_gap_with_spin_orbit_eV": 1.82, "magnetic_order": "none"}, "run_times": {"this_property": ["HSE06 single point with band energies (14 atoms, 3×3×3 k-mesh, bands at 5 k-points): 36 s on 16 vCPUs (Intel Xeon).", "HSE06 single point (14 atoms, 2×2×2 k-mesh): 8 s on 16 vCPUs (AMD EPYC).", "HSE06+SOC single point (14 atoms, 2×2×2 k-mesh): 41 s on 16 vCPUs (AMD EPYC).", "Together these used 23 vCPU-minutes."]}}